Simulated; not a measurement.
{"formula": "C11H9N3O2S", "space_group": "P2_1", "property": "orbital make-up of the electronic states", "method": {"name": "r²SCAN+rVV10, with Löwdin's projections of the states", "program": "our DFT code", "known_error": "In our tests on 61 crystals, our DFT code and VASP agreed within 0.05 eV on a centre and 1 point on a share nine times in ten, but another choice of orbitals often changes a share by 10 to 60% of itself, and typically moves a centre by 0.1 eV, or by 0.3 for an early metal's d and 0.7 for a metal's p."}, "notes": ["Our DFT code projects the states on free atoms' orbitals, made orthogonal by Löwdin's method, and our own script averages over energy, so counts and shares are approximate.", "A shell's centre is the mean energy of the middle 80% of its filled states, over all its element's atoms, and its marks are the means around their 10% and 90% points. Its count includes its share of the bonds, so a formally empty shell has one too.", "Energies are from the valence-band top, and states are counted down to −12 eV. A shell may have gaps between its marks, so its centre is a mean and needn't be a level. Weight in a distant band can pull a mark far out, and the centre too.", "The shares of the highest filled and the lowest empty state are means over any states that are degenerate with them. Those within 0.3 eV can differ, since a flatter band nearby can outweigh that state.", "The rest of the states lies in shells that aren't named, such as most elements' outer s, or in no orbital, as between the atoms."], "caution": "Some of these results are doubtful; see the notes after them.", "values": {"filled_shells": {"C 2p": {"electrons_per_atom": 2.7, "centre_eV": -5.51, "lower_mark_eV": -9.6, "upper_mark_eV": -1.7}, "H 1s": {"electrons_per_atom": 0.6, "centre_eV": -6.9, "lower_mark_eV": -10.3, "upper_mark_eV": -4.1}, "O 2p": {"electrons_per_atom": 4.3, "centre_eV": -4.87, "lower_mark_eV": -9.6, "upper_mark_eV": -2.6}, "N 2p": {"electrons_per_atom": 2.8, "centre_eV": -6.42, "lower_mark_eV": -10.3, "upper_mark_eV": -1.4}, "S 3p": {"electrons_per_atom": 3.7, "centre_eV": -3.91, "lower_mark_eV": -7.8, "upper_mark_eV": -1.6}}, "shares_within_0.3_eV_of_the_valence_band_top_percent": {"C 2p": 63, "N 2p": 32, "S 3p": 2, "O 2p": 1, "the rest": 1}, "shares_within_0.3_eV_of_the_conduction_band_bottom_percent": {"O 2p": 42, "C 2p": 28, "N 2p": 27, "the rest": 3}, "shares_of_the_highest_filled_state_percent": {"C 2p": 62, "N 2p": 34, "S 3p": 2, "O 2p": 1, "the rest": 1}, "shares_of_the_lowest_empty_state_percent": {"O 2p": 41, "C 2p": 28, "N 2p": 27, "the rest": 3}}, "structure": {"cell": {"a": 5.911, "b": 5.554, "c": 16.856, "beta": 92.42}, "sites": [["C", "2a", 0.0208, 0, 0.2025], ["C", "2a", 0.0945, 0.832, 0.1447], ["C", "2a", 0.1404, 0.4842, 0.0549], ["C", "2a", 0.2134, 1.0103, 0.4315], ["C", "2a", 0.2671, 0.8532, 0.3709], ["C", "2a", 0.2947, 0.8385, 0.1054], ["C", "2a", 0.3202, 0.6399, 0.0541], ["C", "2a", 0.3598, 0.2018, 0.4467], ["C", "2a", 0.4042, 0.5773, 0.6603], ["C", "2a", 0.4526, 0.7369, 0.5985], ["C", "2a", 0.4548, 0.8789, 0.3249], ["H", "2a", 0.0652, 0.9813, 0.4657], ["H", "2a", 0.1288, 0.1559, 0.2152], ["H", "2a", 0.1146, 0.3191, 0.0219], ["H", "2a", 0.1171, 0.7647, 0.6925], ["H", "2a", 0.327, 0.3262, 0.4945], ["H", "2a", 0.342, 0.8892, 0.5873], ["H", "2a", 0.419, 0.98, 0.1151], ["H", "2a", 0.4662, 0.6115, 0.0186], ["H", "2a", 0.4884, 0.7519, 0.2784], ["O", "2a", 0.0503, 0.1277, 0.6053], ["O", "2a", 0.1615, 0.5105, 0.3008], ["N", "2a", 0.1168, 0.6511, 0.3541], ["N", "2a", 0.1629, 0.461, 0.7607], ["N", "2a", 0.2192, 0.6202, 0.705], ["S", "2a", 0.0614, 0.0783, 0.8819]], "relaxed_in": "r²SCAN+rVV10", "starting_structure": "a measured one from the Crystallography Open Database"}, "ground_state": {"method": "r²SCAN+rVV10", "program": "our DFT code", "energy_above_hull_meV_per_atom": 389, "magnetic_order": "none"}, "notes_on_the_results": {"notes": ["What a shell has below the lowest energy that is counted, as in the 2s bands of N, O and F, is left out, so its count can be short. That limit may run through a band here, so the marks and centres of H 1s and N 2p may depend on it.", "The remaining notes are on the crystal's structure and ground state.", "In our tests on crystals of molecules, so narrow a gap in r²SCAN+rVV10 was typically 25 to 40% narrower than HSE06's, which may itself be too narrow."]}, "run_times": {"this_property": ["Our DFT code, r²SCAN+rVV10 single point with density of states (52 atoms, 75 k-points, 400-point k-mesh for the density of states): 3.2 min on 16 vCPUs (AMD EPYC)."]}}